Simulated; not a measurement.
{"formula": "Cs3Ac(AsO4)2", "space_group": "P-3m1", "property": "refractive index and optical absorption", "method": {"name": "r²SCAN by independent particles, moved to HSE06's gap, without excitons, local fields, phonons or spin–orbit coupling", "program": "dft", "known_error": "In our tests on 54 crystals with direct gaps over 1.2 eV, it missed the refractive index measured below the gap by 3% on average, while Abbe numbers were about a quarter too high, and absorption near the edge was often only half the measured."}, "notes": ["The remaining notes are on the crystal's structure and ground state.", "The gap in r²SCAN is typically 20 to 30% too narrow, by our tests."], "caution": "Some of these results are doubtful; see the notes after them.", "values": {"refractive_index_at_long_wavelengths": 1.69, "electronic_permittivity": 2.86, "refractive_index_at_589_nm": 1.71, "birefringence_at_long_wavelengths": 0.003, "birefringence_at_589_nm": 0.003, "abbe_number": 53, "onset_of_direct_absorption_at_1_per_μm_eV": 6.69, "onset_above_band_gap_eV": 1.06, "onset_of_direct_absorption_at_10_per_μm_eV": 7.01, "direct_absorption_at_589_nm_per_μm": 0, "efficiency_of_an_ideal_solar_cell_0.5_μm_thick_by_direct_absorption_percent": 0.0}, "structure": {"cell": {"a": 6.235, "c": 8.689}, "sites": [["Cs", "1a", 0, 0, 0], ["Cs", "2d", "1/3", "2/3", 0.2537], ["Ac", "1b", 0, 0, 0.5], ["As", "2d", "1/3", "2/3", 0.7365], ["O", "2d", "1/3", "2/3", 0.9278], ["O", "6i", 0.1855, 0.8145, 0.6674]], "relaxed_in": "r²SCAN", "starting_structure": "a calculated one from the Alexandria database"}, "ground_state": {"method": "r²SCAN", "program": "dft", "energy_above_hull_meV_per_atom": 1, "magnetic_order": "none"}, "notes_on_the_results": {"notes": ["Every transition is moved up by 1.01 eV, which makes the least direct gap 5.63 eV, as in HSE06. That is also its band gap.", "The transition across r²SCAN's least direct gap, at Γ, is weak: its Kane energy 2|p|²/m is 0.20 eV, as a mean over polarisations (0.30 across c and 0.00 along c). That is summed over the 2 transitions within about 0.03 eV of the lowest. The first transition at that point whose mean Kane energy is 1 eV or more lies 1.08 eV higher.", "Direct absorption that is under 1 per μm, but can still matter in a thick piece, begins at the least direct gap of 5.63 eV.", "The polarisations' onsets lie close together: their spread, from where one reaches 1 per μm to where all do, is 0.02 eV.", "Up to 13 eV, the mean ε₂, smoothed by 0.1 eV, has peaks of 4.1 at 8.2 eV and 2.6 at 10.7 eV.", "Spin–orbit coupling, which is left out, narrows the least direct gap by 0.06 eV, and may move the onsets by as much.", "The onsets share the error of HSE06's gap. In our tests on crystals other than halides to which it gave 4 to 6 eV, HSE06 missed 14 measured band gaps by 0.4 eV on average, nearly always too narrow, and 28 edges of absorption by as much, either way."]}, "run_times": {"this_property": ["HSE06 single point with band energies (14 atoms, 18 k-points, bands at 3 k-points): 15 s on 16 vCPUs (AMD EPYC).", "r²SCAN single point with independent-particle optics, 2 runs (14 atoms, 72 k-points): 13 s (1 k-point for the optics, 45 empty bands) and 9.7 min (68 empty bands, k·p interpolation between the k-points) on 4 vCPUs (AMD EPYC).", "Together these used 44 vCPU-minutes."]}}